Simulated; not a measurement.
{"property": "capture of carriers at a defect's level", "host": "α-quartz SiO₂", "formula": "SiO2", "space_group": "P3_221", "defect": "Zr on a site of Si next to an interstitial Cu", "symbol": "Zr_Si–Cu_i", "level": "(+1/0)", "series": ["Capture at the levels of Zr_Si–Cu_i in α-quartz SiO₂", "Capture at the (+1/0) level of Zr_Si in α-quartz SiO₂, alone and with a neighbouring defect", "Capture at the (+1/0) level of Cu_i in α-quartz SiO₂, alone and with a neighbouring defect"], "method": "Every value is calculated by DFT, and not measured, in our plane-wave PAW DFT code. Each is under its method's name: the screened hybrid HSE06; DD-r²SCAN, which is r²SCAN with a share of 1/ε∞ = 0.417 of unscreened exact exchange; the middle-range hybrid HISS; or plain r²SCAN, whose gap is too narrow. The cell has 144 sites, on r²SCAN's lattice, with one mean-value k-point and smooth cutoffs centred on 510 eV (HSE06 and HISS) and 540 eV (DD-r²SCAN and r²SCAN). Each charge's start came from a search of many sites, shapes and spins in r²SCAN and HSE06, on an earlier build. HSE06 relaxed those starts. To find two states that a downhill path joins, one charge's structure is then given the other charge and relaxed. Each method relaxed both states at those spins, and followed each along the line through the minima, with closed shells kept unpolarised. Lower electronic states were searched for at both minima's structures, and not at the other points. The points take a looser SCF tolerance than the default, which moved a test's energy by under 0.2 meV. Where the carrier leaves its orbital on the defect, the difference of the two curves is extended as a straight line. Levels have Kumagai and Oba's correction (Phys. Rev. B 89, 195205), and count from that method's own band edges. The ions beyond the cell are added, as a second vibration that a point charge displaces, to the relaxation energies, Huang–Rhys factors, light, barriers and cross-sections. Cross-sections follow Alkauskas, Yan and Van de Walle (Phys. Rev. B 90, 075202), on each method's anharmonic curves. All take HSE06's electron–phonon coupling with the bands within 26 meV of the edge, uncorrected for the cell's charge, and a point charge's Sommerfeld factor at HSE06's harmonic mean mass. That analysis is by our own code. There is no spin–orbit coupling, dispersion term, vibrational entropy or narrowing of the gap by vibrations.", "lab_check": {"result": "This kind missed most of the marks that were set before it was compared with measurements. Only its levels passed. The figures are HSE06's, mostly for Si, Ge and GaN, and no gate oxide or silicon nitride was checked.", "levels": "Passed in HSE06 and DD-r²SCAN, and missed in the other two. 55 of 57 were found, and missed by 0.13 eV on average (10% of the gap), and by up to 0.67. DD-r²SCAN's missed by 0.13, HISS's by 0.18 and r²SCAN's by 0.28. Differences within a host missed by 0.14 eV, which is 90% of their mean size, though those over 0.2 eV had the right sign in 93% of pairs. The only three in oxides (Ga₂O₃ and ZnO) were all about 0.4 eV too shallow (34 to 71% of their depth). HSE06's gaps of GaN and AlN are 8% too narrow, and the other hybrids' 5 to 16% too wide. Oxides' gaps may be further off.", "relaxation_energies": "Missed. 20 were too large by 0.17 eV on average (53% of the measured mean), as an offset and not a factor, and the other hybrids' were larger still. In GaN about 0.07 eV of that comes from how the measured ones are defined. Changes within a host were good to 28%, and those over 0.1 eV had the right sign in 96% of pairs. Ten phonon energies were 37% too low, largely as they leave out the ions beyond the cell.", "light": "Missed. All 16 energies were too low, by 0.45 eV on average (17%; DD-r²SCAN's missed by 12% and HISS's by 11%) and by up to 1.3 in ZnO, though changes over 0.2 eV within a host all had the right sign. Ten widths in GaN were within 11% on average, but their order was unreliable.", "cross_sections": "Missed badly. 30 of 44 got a value. The 16 that release under three times their relaxation energy were off by a median factor of 10, and by up to 10⁵. The other 14 were off by a median factor of about 6,000, and by up to 10¹⁰ or more, nearly all too low, as were all 7 at attractive centres.", "barriers": "Missed. The cross-sections' own had a value for only 11, which missed by 0.02 eV on average, or as much as their size. Of the 16 classical barriers on the curves, 8 were under 0.1 eV, and the rest were 0.12 to 2.3 eV. So a high barrier or a small cross-section here doesn't show that the real capture is slow."}, "known_error": "A random sample, of 69 levels of 25 defects, was repeated in HSE06 in a cell about twice as large, at one k-point. In gaps over 2 eV the levels moved by 0.3% of the gap on average, the relaxation energies by 1.5% of their mean and the barriers by 5% of theirs. In narrower gaps those were 1.3%, 7% and 27%, the last mostly in a few cases. Cross-sections typically moved under twofold, but at worst by over 10⁵ (in Ge). By the later, fuller set of those repeats, about one in nine distances between the minima, and one in seven Huang–Rhys factors, moved by 10% or more. Searching 26 crossings in all coordinates changed their barriers by about 20% of their mean, and lowered 5 by over 0.1 eV. In a small cell, VASP's HSE06 repeated 172 sums of the two relaxation energies to 0.3% of their mean in the wider gaps, and to 0.5% in the narrower. In one more it ended in another electronic state, and was 55% higher. A barrier that rests on an extended curve is rough. Searching 61 defects again, with three times the random moves, found a lower state at 7 of their 183 stable charges (4%).", "definitions": "Q is the mass-weighted distance along the straight line from the higher charge's minimum (x = 0) to the lower's (x = 1). A charge's relaxation energy is its energy at the other's structure above its own minimum. Its phonon energy is from the cell's curvature along Q about that minimum, and its Huang–Rhys factor counts the phonons in its relaxation. A barrier on the curves is the least classical energy at which the two states meet, with the carrier at its band's edge. Tunnelling or a crossing off the line can make a real activation energy far lower, and a repulsive centre's field adds to it. Marcus's is (released − λ)²/4λ, for the mean relaxation energy λ, where the two are within twofold. A capture is inverted if it releases more than the final charge's relaxation energy. Light's energies are vertical ones, between the level and that band's edge. They're given where they lie in the gap and both charges keep the carrier on the defect, and don't show that it glows. A width is at half height, for a Gaussian. It takes one vibration along the line for all those in the cell, and so is narrower than they would give wherever soft and stiff ones both take part. A cross-section is for direct capture by many phonons alone, into one final structure, and is the coefficient over √(3kT/m), with the density-of-states mass. It leaves out capture through excited or hydrogen-like states, other vibrations, Auger capture and light, so a real one can be far larger. The carrier is taken to be in its band, though many oxides trap holes by themselves. A host's atom between the sites, with an empty site beside it, has sometimes just swung aside by about 1 Å, with its bonds whole. A small v is a vacancy.", "notes_with_values_in_HSE06_unless_they_name_another_method": ["Some of these results are doubtful; see the notes after them."], "band_gap_eV": {"HSE06": 7.82, "DD-r²SCAN": 10.58, "HISS": 8.97, "r²SCAN": 6.61}, "level_above_valence_band_eV": {"HSE06": 6.08, "DD-r²SCAN": 7.87, "HISS": 6.89, "r²SCAN": 5.1}, "distance_between_the_minima_u½Å": {"HSE06": 5.13, "DD-r²SCAN": 5.92, "HISS": 5.95, "r²SCAN": 6.03}, "longest_move_of_an_atom_Å": {"HSE06": 0.55, "DD-r²SCAN": 0.63, "HISS": 0.64, "r²SCAN": 0.62}, "part_of_each_relaxation_energy_from_ions_beyond_the_cell_eV": 0.33, "states": [{"charge": 1, "net_spin_μB": 0, "structure_in_HSE06": "One Zr lies 0.40 Å from a 4-fold site of Si, with 4 O at 1.90 to 1.99 Å. One Cu lies between the sites, with 4 O at 2.05 to 2.13 Å. Those two atoms are 2.76 Å apart.", "relaxation_energy_eV": {"HSE06": 2.25, "DD-r²SCAN": 2.4, "HISS": 2.28, "r²SCAN": 1.99}, "phonon_energy_meV": {"HSE06": 32, "DD-r²SCAN": 29, "HISS": 29, "r²SCAN": 28}, "Huang_Rhys_factor": {"HSE06": 63.0, "DD-r²SCAN": 73.0, "HISS": 70.0, "r²SCAN": 62.0}}, {"charge": 0, "net_spin_μB": 1, "structure_in_HSE06": "One Zr lies on a 4-fold site of Si, with 4 O at 1.94 to 2.00 Å and 1 Cu at 2.61 Å. One Cu lies between the sites, with 4 O at 2.12 to 2.69 Å, 1 Zr at 2.61 Å and 1 Si at 2.75 Å. Those two atoms are 2.61 Å apart.", "relaxation_is_a_rough_one_from_an_extended_curve_in": "r²SCAN", "relaxation_energy_eV": {"HSE06": 1.41, "DD-r²SCAN": 1.43, "HISS": 1.42, "r²SCAN": 1.68}, "phonon_energy_meV": {"HSE06": 24, "DD-r²SCAN": 23, "HISS": 23, "r²SCAN": 20}, "Huang_Rhys_factor": {"HSE06": 47.0, "DD-r²SCAN": 49.0, "HISS": 50.0, "r²SCAN": 69.0}}], "electron_capture": {"reaction": "Zr_Si–Cu_i(+1) + e⁻ → Zr_Si–Cu_i(0)", "centre": "attractive", "energy_released_eV": {"HSE06": 1.74, "DD-r²SCAN": 2.71, "HISS": 2.08, "r²SCAN": 1.51}, "barrier_rests_on_an_extended_curve_in": "HSE06, HISS and r²SCAN", "barrier_on_the_curves_eV": {"HSE06": 0.0, "DD-r²SCAN": "not found, as the level stops moving", "HISS": 0.0, "r²SCAN": 0.01}, "Marcus's_barrier_eV": {"HSE06": 0.0, "DD-r²SCAN": 0.08, "HISS": 0.01, "r²SCAN": 0.01}, "emitted_light_eV": {"HSE06": 0.33, "DD-r²SCAN": 1.29, "HISS": 0.66}, "absorbed_light_that_frees_the_carrier_eV": {"HSE06": 3.99, "DD-r²SCAN": 5.11, "HISS": 4.36, "r²SCAN": 3.51}, "doubts_on_the_cross_section": "A value over 8.7e-14 cm² passes what s-wave scattering allows at 300 K, so it only shows that the capture is very fast.", "direct_multiphonon_cross_section_at_300_K_cm²": {"HSE06": 7.2e-12, "HISS": 8.4e-12}, "its_range_among_the_hybrids_in_decades": 0.1, "in_HSE06": {"coupling_eV_per_u½Å": 0.085, "coupling_taken_at": "Zr_Si–Cu_i(0)", "Sommerfeld_factor_at_300_K": 25.0, "coefficient_at_300_K_cm³_per_s": 0.00012, "cross_section_cm²": {"150 K": 1.6e-11, "450 K": 4.3e-12}, "its_activation_energy_near_300_K_eV": -0.03}}, "hole_capture": {"reaction": "Zr_Si–Cu_i(0) + h⁺ → Zr_Si–Cu_i(+1)", "centre": "neutral", "energy_released_eV": {"HSE06": 6.08, "DD-r²SCAN": 7.87, "HISS": 6.89, "r²SCAN": 5.1}, "barrier_on_the_curves_eV": {"HSE06": "over 2.5", "DD-r²SCAN": "over 2.5", "HISS": "over 2.5", "r²SCAN": "over 2.5"}, "Marcus's_barrier_eV": {"HSE06": 2.46, "DD-r²SCAN": "over 2.5", "HISS": "over 2.5", "r²SCAN": 1.45}, "emitted_light_eV": {"HSE06": 3.83, "DD-r²SCAN": 5.47, "HISS": 4.62, "r²SCAN": 3.1}, "its_width_at_0_K_eV": {"HSE06": 0.64, "DD-r²SCAN": 0.63, "HISS": 0.61, "r²SCAN": 0.58}, "absorbed_light_that_frees_the_carrier_eV": {"HSE06": 7.49, "DD-r²SCAN": 9.29, "HISS": 8.31}, "direct_multiphonon_cross_section_at_300_K_cm²": {"HSE06": "under 1e-24", "DD-r²SCAN": "under 1e-24", "HISS": "under 1e-24"}, "in_HSE06": {"coupling_eV_per_u½Å": 0.022, "coupling_taken_at": "Zr_Si–Cu_i(0)", "Sommerfeld_factor_at_300_K": 1.0}}, "agreement_between_methods": {"the_level_lies": {"in the gap's upper half": "HSE06, DD-r²SCAN, HISS and r²SCAN"}, "the_lower_barrier_on_the_curves_is": {"the electron's": "HSE06, HISS and r²SCAN"}, "the_electron's_capture_is": {"inverted": "HSE06, DD-r²SCAN and HISS", "not inverted": "r²SCAN"}, "the_hole's_capture_is": {"inverted": "HSE06, DD-r²SCAN, HISS and r²SCAN"}, "range_of_λ_among_the_hybrids_as_percent_of_its_mean": 4}, "atoms_in_HSE06": {"orbital_that_takes_the_carrier": "By Löwdin's projections at x = 0.4 and one k-point, which can make like atoms differ, it has 36% on Cu1 (mostly s), 30% on Zr1 (mostly d), 8% on O4 (mostly p) and 7% on O3 (mostly p), and 2% on the half of the atoms that is furthest from the defect.", "bonds_and_near_distances_that_change_most_Å_from_+1_to_0": ["O3–Cu1 2.055 → 2.692", "O4–Cu1 2.050 → 2.448", "Zr1–Cu1 2.756 → 2.610", "O5–Cu1 2.131 → 2.204", "O2–Zr1 1.901 → 1.941", "O3–Si1 1.626 → 1.588"], "columns": "atom | place at x = 0, in Å from the defect's middle | move to x = 1, in Å | moments at x = 0 and 1, in μB | Bader charges likewise", "nearest_atoms": ["Zr1 | -1.38 -0.01 0.01 | 0.19 0.03 -0.04 | 0.00 0.29 | 2.69 2.54", "Cu1 | 1.38 0.01 -0.01 | 0.04 0.02 0.12 | 0.00 0.34 | 0.74 0.28", "O1 | -2.38 1.39 0.82 | 0.16 0.08 -0.09 | 0.00 0.01 | -1.48 -1.51", "O2 | -2.42 -1.37 -0.81 | 0.15 -0.05 0.07 | 0.00 0.01 | -1.47 -1.51", "O3 | -0.06 0.71 -1.29 | -0.36 0.07 -0.42 | 0.00 0.08 | -1.48 -1.53", "O4 | -0.04 -0.73 1.28 | -0.31 -0.06 0.32 | 0.00 0.10 | -1.49 -1.53", "O5 | 3.10 -1.08 -0.64 | 0.06 -0.03 0.01 | 0.00 0.02 | -1.65 -1.67", "Si1 | 0.49 2.11 -1.92 | -0.12 0.02 -0.09 | 0.00 0.02 | 3.34 3.33", "O6 | -0.50 2.59 -3.08 | 0.00 0.25 -0.09 | 0.00 0.00 | -1.67 -1.67"]}, "curves_in_HSE06": {"columns": "x | Q in u½Å | the cell's energy in eV above its own minimum, of Zr_Si–Cu_i(+1) | of Zr_Si–Cu_i(0). Brackets mark a point that the curve leaves out, as one charge's electrons are changing their state there or before it, and a dash one that wasn't obtained.", "points": ["-0.71 | -3.65 | 2.657 | (3.020)", "-0.56 | -2.87 | 1.447 | (1.980)", "-0.40 | -2.03 | 0.640 | (1.361)", "-0.23 | -1.18 | 0.194 | (1.093)", "0.00 | 0.00 | 0.000 | (1.080)", "0.20 | 1.03 | 0.111 | 0.930", "0.40 | 2.05 | 0.399 | 0.575", "0.60 | 3.08 | 0.814 | 0.271", "0.80 | 4.10 | 1.325 | 0.071", "1.00 | 5.13 | 1.919 | 0.000", "1.28 | 6.58 | 2.909 | 0.155", "1.55 | 7.97 | 4.040 | 0.615", "1.83 | 9.36 | 5.398 | 1.413", "2.10 | 10.79 | 7.065 | 2.611"]}, "repeats": {"HSE06_in_72_sites_at_one_k_point": {"note": "An atom ended 0.3 Å from its start. A relaxation energy is a rough one, from an extended curve.", "level_above_valence_band_eV": 6.09, "distance_u½Å": 5.57, "relaxation_energies_eV": [2.0, 1.7], "barriers_eV": {"electron": 0.0, "hole": "over 2.5"}}}, "host_crystal": {"primitive_cell_Å": ["4.9192 0.0000 0.0000", "-2.4596 4.2602 0.0000", "0.0000 0.0000 5.4160"], "supercell_matrix": [[-2, 1, 0], [-2, -3, 0], [2, 1, 2]], "nearest_image_Å": 13, "means_over_directions_in_r²SCAN": {"optical_permittivity": 2.4, "static_permittivity": 4.5, "mean_longitudinal_optical_phonon_meV": 124}, "masses_of_one_band_and_valley_in_HSE06": {"electron": {"density_of_states": 0.49, "harmonic_mean": 0.49}, "hole": {"density_of_states": 4.2, "harmonic_mean": 3.0}}}, "notes_on_the_results": {"notes_with_values_in_HSE06_unless_they_name_another_method": ["Zr_Si–Cu_i(0) is never the lowest charge (a negative U), by at least 0.51 eV: +1 and -1 are equal at 5.57 eV from the valence band's edge.", "In HSE06, DD-r²SCAN and HISS the carrier changes its orbital on the defect between the minima. The curves keep to one orbital, so barriers beyond that change are less sure.", "In DD-r²SCAN the level stops moving along the line before it reaches the conduction band. An excited state, which an extended curve may follow, or other motions could still take it there, so this doesn't show that electrons are captured slowly.", "In DD-r²SCAN, HISS and r²SCAN an atom moves by over 0.6 Å, so one straight vibration describes the change only roughly.", "In r²SCAN an atom ended over 0.25 Å from its start, so the values are for another structure than HSE06's.", "A level that involves a strongly relaxed state can depend on the cell. "]}, "run_times": ["HSE06 relaxation and search for lower electronic states in our DFT code, 3 runs (145 atoms): 21 to 22 s each on one H100.", "HSE06 in our DFT code: both charges' relaxations, the points of both curves, and the searches for lower electronic states, 2 runs (73 to 145 atoms): 86 to 152 s each on one H100.", "HSE06 relaxation of the perfect supercell, and band edges in the primitive cell, in our DFT code, 2 runs (72 to 144 atoms): 14 to 15 s each on one H200.", "HSE06 electron–phonon couplings with the band edges in our DFT code (145 atoms): 83 s on one H100.", "DD-r²SCAN in our DFT code: both charges' relaxations, the points of both curves, and the searches for lower electronic states (145 atoms): 247 s on one H100.", "DD-r²SCAN relaxation of the perfect supercell, and band edges in the primitive cell, in our DFT code (144 atoms): 14 s on one H200.", "HISS in our DFT code: both charges' relaxations, the points of both curves, and the searches for lower electronic states (145 atoms): 310 s on one H100.", "HISS relaxation of the perfect supercell, and band edges in the primitive cell, in our DFT code (144 atoms): 24 s on one H200.", "r²SCAN in our DFT code: both charges' relaxations, the points of both curves, and the searches for lower electronic states (145 atoms): 864 s on 32 vCPUs (AMD EPYC 9755).", "r²SCAN relaxation of the perfect supercell, and band edges in the primitive cell, in our DFT code (144 atoms): 10 s on 32 vCPUs (AMD EPYC)."]}